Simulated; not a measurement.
{"formula": "Y2Mo2Si2C", "space_group": "C2/m", "property": "orbital make-up of the electronic states", "method": {"name": "r²SCAN, with Löwdin's projections of the states", "program": "our DFT code", "known_error": "In our tests on 61 crystals, our DFT code and VASP agreed within 0.05 eV on a centre and 1 point on a share nine times in ten, but another choice of orbitals often changes a share by 10 to 60% of itself, and typically moves a centre by 0.1 eV, or by 0.3 for an early metal's d and 0.7 for a metal's p."}, "notes": ["Our DFT code projects the states on free atoms' orbitals, made orthogonal by Löwdin's method, and our own script averages over energy, so counts and shares are approximate.", "A shell's centre is the mean energy of the middle 80% of its filled states, over all its element's atoms, and its marks are the means around their 10% and 90% points. Its count includes its share of the bonds, so a formally empty shell has one too.", "Energies are from the Fermi level, and states are counted down to −17 eV. A shell may have gaps between its marks, so its centre is a mean and needn't be a level. Weight in a distant band can pull a mark far out, and the centre too.", "Densities of states are of both spins, and are converged to about 5%, except beside narrow peaks and in dips. Those at the Fermi level are averaged over about 0.1 eV, so beside a steep edge they take in its tail.", "The rest of the states lies in shells that aren't named, such as most elements' outer s, or in no orbital, as between the atoms. Most metals' empty p shells aren't projected on, so their neighbours' counts and shares take in part of that weight.", "The d shell of Y is wide enough to take in part of the neighbours' states, so its weight in the filled states and at the Fermi level can be too high."], "structure": {"cell": {"a": 11.093, "b": 3.818, "c": 7.146, "beta": 125.68}, "sites": [["Y", "4i", 0.4252, 0, 0.7044], ["Mo", "4i", 0.206, 0, 0.0833], ["Si", "4i", 0.132, 0, 0.6653], ["C", "2a", 0, 0, 0]], "relaxed_in": "r²SCAN", "starting_structure": "a calculated one, made by putting other elements into a structure from the Materials Project or the Crystallography Open Database and relaxing it with the learned potential PET-OMat"}, "values": {"filled_shells": {"Y 4d": {"electrons_per_atom": 2.0, "centre_eV": null, "lower_mark_eV": null, "upper_mark_eV": -0.5}, "Mo 4d": {"electrons_per_atom": 5.3, "centre_eV": -2.65, "lower_mark_eV": -5.6, "upper_mark_eV": -0.7}, "Si 3p": {"electrons_per_atom": 2.9, "centre_eV": -3.13, "lower_mark_eV": -5.6, "upper_mark_eV": -1.3}, "C 2p": {"electrons_per_atom": 3.2, "centre_eV": -3.43, "lower_mark_eV": -4.6, "upper_mark_eV": -1.4}}, "states_at_the_fermi_level_per_eV_per_atom": 0.24, "mean_states_per_eV_per_atom_in_ranges_from_the_fermi_level": {"−1.5 to 0 eV": 0.53, "−0.3 to 0 eV": 0.36, "0 to 0.3 eV": 0.17, "0 to 1.5 eV": 0.51}, "shares_at_the_fermi_level_percent": {"Mo 4d": 56, "Y 4d": 27, "Si 3p": 9, "C 2p": 3, "the rest": 6}, "states_at_the_fermi_level_per_eV_per_atom_of_its_element": {"Y 4d": 0.22, "Mo 4d": 0.46, "Si 3p": 0.071, "C 2p": 0.051}}, "ground_state": {"method": "r²SCAN", "program": "our DFT code", "energy_above_hull_meV_per_atom": 0, "magnetic_order": "none"}, "notes_on_the_results": {"notes": ["Part of Y 4d lies far down, among the s bands, which pull its lower mark down to −7.8 eV, and can pull its centre too, which comes out at −2.58 eV, so neither is given as a value.", "Within 1.5 eV of the Fermi level the density of states, per eV and atom and averaged over about 0.1 eV, is highest (0.78) at −1.15 eV. Within 1.5 eV of the Fermi level it is lowest (0.17) at +0.15 eV."]}, "run_times": {"this_property": ["Our DFT code, r²SCAN single point with density of states (7 atoms, 11×11×11 k-mesh, 20×20×20 k-mesh for the density of states): 68 s on 16 vCPUs (AMD EPYC)."]}}